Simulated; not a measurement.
{"formula": "Ca2CrTiO6", "space_group": "P2_1/c", "property": "effective masses", "method": {"name": "r²SCAN+U without spin–orbit coupling or phonons, as the bare bands' conductivity masses, averaged over each edge's carriers at 300 K", "program": "The DFT code and BoltzTraP2 26.3.1"}, "notes": ["A carrier's mass is the harmonic mean over directions.", "The distance to the next band is the least at one k-point, among the states within 0.1 eV of the edge.", "A density-of-states mass is that of one band with both spins which would hold as many carriers.", "The moments are held in their order, which a real crystal may have lost at 300 K. Another order, even of nearly the same energy, can halve or double a heavy mass.", "These masses can depend strongly on the U, and with the same U two codes differed by a quarter in one of our tests. Real carriers in such a crystal may hop as small polarons, which are left out.", "Coordinates of k are in the reciprocal axes of the conventional cell.", "The remaining notes are on the crystal's structure and ground state.", "r²SCAN+U can choose the wrong magnetic order, or give one to a crystal that really has none."], "caution": "Some of these results are doubtful; see the notes after them.", "structure": {"cell": {"a": 5.324, "b": 5.418, "c": 9.209, "beta": 125.38}, "sites": [["Ca", "4e", 0.2577, 0.0403, 0.7494], ["Cr", "2a", 0, 0, 0], ["Ti", "2d", 0.5, 0, 0.5], ["O", "4e", 0.1729, 0.0159, 0.2452], ["O", "4e", 0.2527, 0.7109, 0.0392], ["O", "4e", 0.3202, 0.2075, 0.0372]], "relaxed_in": "r²SCAN+U (U = 1 eV on Cr and 1.4 eV on Ti)", "starting_structure": "a calculated one from the Alexandria database"}, "values": {"electron_mass_mₑ": 13, "electron_masses_by_direction_mₑ": {"at 4° from c": 7.3, "along b": 16, "at 4° from the normal to the bc plane": 32}, "electron_density_of_states_mass_mₑ": 9.4, "effective_density_of_conduction_states_at_300_K_per_cm3": 7.2e+20, "conduction_bottom_at": "Γ", "distance_to_the_next_conduction_band_of_its_spin_eV": 0.0, "distance_to_the_conduction_bottom_of_the_other_spin_eV": 1.16, "hole_mass_mₑ": 4.7, "hole_masses_by_direction_mₑ": {"along b": 3.2, "at 2° from a": 3.4, "at 2° from the normal to the ab plane": 37}, "hole_density_of_states_mass_mₑ": 6.8, "effective_density_of_valence_states_at_300_K_per_cm3": 4.5e+20, "valence_top_at": "zone-boundary point k = (0.5, 0.5, −0.5)", "distance_to_the_next_valence_band_of_its_spin_eV": 0.0, "distance_to_the_valence_top_of_the_other_spin_eV": 0.81}, "ground_state": {"method": "r²SCAN+U", "program": "dft", "energy_above_hull_meV_per_atom": 23, "magnetic_order": "ferromagnetic"}, "notes_on_the_results": {"notes": ["Two bands of one spin meet at the valence top.", "The gap of these bands, 0.66 eV, is well under HSE06's, 2.10, but HSE06 can overstate the gaps of such compounds, so either may be the nearer.", "The remaining notes are on the crystal's structure and ground state.", "In our tests on oxides of tetravalent or pentavalent Cr, so narrow a gap in r²SCAN with a U was typically a quarter of HSE06's. So it may be several times too narrow, though the only one that we could set against measurement was too wide."], "on_the_method": {"known_error": "We have no test on magnets or on bands as narrow as its electrons' and holes', whose masses depend strongly on the functional and the U, and whose real carriers often hop as small polarons."}}, "run_times": {"this_property": ["r²SCAN+U single point with band energies, 6 runs (20 atoms, 192 k-points, spin-polarised): from 20 s (bands at 1 k-point) to 1.7 min (bands at 320 k-points) on 16 vCPUs (AMD EPYC), summing to 5.8 min.", "BoltzTraP2, band interpolation and Boltzmann transport (20 atoms, 6 bands, 595 irreducible k-points): 8 s on 4 vCPUs (Intel Xeon).", "Together these used 94 vCPU-minutes."]}}